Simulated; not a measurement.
{"formula": "SrAgTeF", "space_group": "P4/nmm", "property": "vacancy", "of": {"defect": "F vacancy", "charge": 0}, "method": {"name": "r²SCAN supercell, relaxed in a fixed cell", "program": "dft", "known_error": "In 25 pure metals the vacancy's energy was 0.3 eV from the measured one on average and up to 1.1 eV off, and five vacancies other than O's in compounds with a gap were 0.2 to 1.1 eV too low; no alloy or metallic compound was checked, and of magnetic compounds only two oxides, whose O vacancies were 0.3 and 0.9 eV too high."}, "notes": ["It is in a supercell of 64 atoms that repeats every 12.3 Å.", "In the compound the chemical potential of F is at most its element's, and wherever it is lower, the vacancy costs less by as much.", "Only the neutral defect was calculated, though in a crystal with a gap a charged one may cost less.", "The values leave out spin–orbit coupling.", "The remaining notes are on the crystal's structure and ground state.", "r²SCAN puts Cu's and Ag's filled d levels too high, so such a compound's gap is typically 0.6 to 1.1 eV too narrow, and can close.", "With spin–orbit coupling a gap in r²SCAN is usually too narrow, so it needn't be nearer the real one than the gap without."], "structure": {"origin_choice": 2, "cell": {"a": 4.333, "c": 9.697}, "sites": [["Ag", "2a", 0.75, 0.25, 0], ["Sr", "2c", 0.25, 0.25, 0.3657], ["Te", "2c", 0.25, 0.25, 0.8013], ["F", "2b", 0.75, 0.25, 0.5]], "relaxed_in": "r²SCAN", "starting_structure": "a calculated one from the Materials Project"}, "values": {"formation_energy_with_its_atom_put_in_its_element_eV": 6.62, "the_same_with_no_atom_moved_eV": 6.68, "element_as": "F₂ molecules", "change_of_net_moment_muB": 1.0}, "ground_state": {"method": "r²SCAN", "program": "dft", "energy_above_hull_meV_per_atom": 0, "magnetic_order": "none"}, "notes_on_the_results": {"notes": ["Relaxing moves the nearest atoms: 4 Sr by 0.07 Å outwards.", "The crystal's gap in r²SCAN is 1.86 eV, and the vacancy leaves 1.0 electrons in it, about 1.1 eV above the valence band.", "A learned potential (PET-OMat) gave DFT its first guess, and found no other low minimum by pushing the atoms around this vacancy."]}, "run_times": {"this_property": ["The learned potential PET-OMat, relaxations of a supercell with a vacancy (63 atoms, 1 defect position): 26 s on 16 vCPUs (Intel Xeon).", "r²SCAN relaxation in a fixed cell, 3 runs (9 k-points): from 31 s (64 atoms, 4 steps) to 54 s (63 atoms, spin-polarised, 4 steps) on 16 vCPUs (AMD EPYC), summing to 2.1 min.", "r²SCAN single point, 4 runs (63 atoms, spin-polarised): from 27 s to 41 s (both of those: 9 k-points) on 16 vCPUs (AMD EPYC), summing to 2.4 min.", "r²SCAN single point, 2 runs (8 atoms): 7 s (72 k-points) and 9 s (128 k-points) on 4 vCPUs (AMD EPYC).", "Together these used 80 vCPU-minutes.", "Its runs, timed or not, include those on the perfect crystal, but not any shared ones behind its element's energy."]}}